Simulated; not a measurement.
{"formula": "La2CuAuAl6", "space_group": "P4mm", "property": "surface energy and work function", "of": {"face": "(1 1 2)", "terminations": ["CuAu, with La2Al4 at 0.71 Å beneath it as cut", "2 Al, with La2Al4 at 0.51 Å beneath it as cut"]}, "method": {"name": "r²SCAN on a slab", "program": "dft", "known_error": "In our r²SCAN tests, work functions were 0.2 eV too low on average and up to 0.7 (37 faces of 16 crystals), and five elements' mean surface energies within 21% of measurement; compounds' are untested."}, "notes": ["The surface stress is rough: in our test on one face of a metal, it went from 0.8 to 1.9 N/m with the mesh and the thickness.", "The cut breaks 15.8 La–Al (3.21 to 3.59 Å), 10.5 Al–Al (2.71 to 3.06 Å), 2.6 Au–Al (2.56 Å), 2.6 Cu–Al (2.48 Å), 2.6 La–Au (3.41 Å) and 2.6 La–Cu (3.39 Å) bonds per nm², for the two new faces together.", "The slab's two sides differ, so its energy and stress are their means, and any pair of numbers is in the order of the terminations.", "The slab is bare and stoichiometric. A learned potential (PET-OMat) chose its cut and starting positions, from which r²SCAN relaxed it, with its middle held. A reconstruction may have been missed, and no other thickness was tried.", "The values leave out spin–orbit coupling."], "structure": {"cell": {"a": 4.328, "c": 10.797}, "sites": [["La", "1a", 0, 0, 0], ["La", "1b", 0.5, 0.5, 0.4919], ["Cu", "1a", 0, 0, 0.3568], ["Au", "1b", 0.5, 0.5, 0.8604], ["Al", "1a", 0, 0, 0.5816], ["Al", "1b", 0.5, 0.5, 0.0936], ["Al", "2c", 0.5, 0, 0.2451], ["Al", "2c", 0.5, 0, 0.7344]], "relaxed_in": "r²SCAN", "starting_structure": "a calculated one from the Materials Project", "slab": {"atoms": 40, "thickness_A": 10.7, "surface_cell": {"a": 6.12, "b": 12.41, "gamma": 90.0}}}, "values": {"mean_surface_energy_J_per_m2": 1.26, "work_function_eV": [3.83, 3.99], "mean_tensile_surface_stress_averaged_over_directions_N_per_m": 1.0, "outer_atoms_move_out_from_slab_middle_A": [{"Cu": -0.44, "Au": -0.33}, {"Al": 0.0}]}, "ground_state": {"method": "r²SCAN", "program": "dft", "energy_above_hull_meV_per_atom": 2, "magnetic_order": "none"}, "run_times": {"this_property": ["The learned potential PET-OMat, first guess at the structure, which DFT may not use (10 atoms): 8 s on 4 vCPUs (AMD EPYC).", "The learned potential PET-OMat, screening and relaxations of candidate slabs, 3 runs (at most 112 atoms): from 25 s (1 face) to 3.1 min (12 faces) on 16 vCPUs, summing to 4.0 min.", "r²SCAN relaxation in a fixed cell, 4 runs (cell with vacuum): from 19 s (10 atoms, 81 k-points, 4 steps) to 74 s (40 atoms, 18 k-points, 6 steps) on 16 vCPUs, summing to 2.5 min.", "r²SCAN single point, 5 runs: from 14 s (10 atoms, 1,183 k-points) to 78 s (30 atoms, 78 k-points, cell with vacuum) on 16 vCPUs, summing to 3.0 min.", "r²SCAN single point, 2 runs (10 atoms, 169 k-points, cell with vacuum): 42 s each on 4 vCPUs (Intel Xeon).", "Together these used 2.6 vCPU-hours.", "These runs were for 4 cuts of its faces together."]}}